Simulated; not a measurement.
{"formula": "Cr2GaC", "space_group": "P6_3/mmc", "property": "lattice thermal conductivity", "of": {"temperature_K": 600}, "method": {"name": "the phonons' Boltzmann equation with three-phonon, four-phonon and isotope scattering but none by electrons or spins, and wave-like tunnelling between branches, on forces from r²SCAN", "program": "The DFT code, phono3py 4.13 and FourPhonon 1.3, with our own scripts for the force constants", "known_error": "In our test on six metals, against the lattice's part in published calculations that have the electrons' scattering, three came within 15% and three were about 2 to 4 times too high, and four carbides and nitrides that we checked for their high values were 4 to 9 times too high."}, "notes": ["The crystal is taken as perfectly ordered, and any mixing of its elements on one kind of site, as in a solid solution, would usually lower the conductivity, and greatly if their masses differ widely.", "The conductivity is a mean over directions, for the perfect lattice as it is at 0 K, whether or not that survives to this temperature.", "The force constants were fitted to the forces in 78 randomly displaced supercells, without the long-range forces of Born charges, which need a gap.", "The forces are those of its antiferromagnetic order at 0 K. Heat that the spins carry is left out, and so is their scattering of phonons.", "In r²SCAN the crystal has no gap, or one of under 0.1 eV. Heat that electrons carry, which is most of a good metal's, is left out, and so is their scattering of phonons. In our test, InAs, InSb and black phosphorus, whose calculated gaps are under 0.1 eV, came within 13% of their measured conductivities. Cu, TiC and θ-TaN came within 15% of the lattice's part in published calculations that have that scattering, but W was 4 times as high. Al was about 2 to 3.5 times as high as published even without it.", "The strongest bonds set the cubic forces' share, which says little of a loosely held atom.", "The carriers' medians are weighted by the heat that each mode carries, and that of the free path needn't be the product of the other two. These medians follow whichever modes still carry the heat, so more scattering can raise them.", "Branches are counted from the lowest at each wavevector.", "The phonons' mesh has 1,445 wavevectors, and a listed mode's share of the heat is that of all its equivalent wavevectors together. The modes nearest Γ also stand for the longer waves that the mesh misses, so their shares, and those of the lowest frequencies, depend on the mesh.", "Tunnelling between branches is in the conductivity, and is left out of the shares of the heat and of the medians. Tunnelling isn't calculated again for any figure in grains, with one isotope or without four-phonon scattering.", "The grains' walls are taken to scatter every phonon.", "The heat capacity and the diffusivity too are the vibrations' alone.", "The supercells' electrons are smeared by 0.2 eV, which weakens any anomaly that comes from the Fermi surface.", "Wavevectors q are in the reciprocal axes of the conventional cell.", "The remaining notes are on the crystal's structure and ground state.", "r²SCAN can give a metal moments that are too large, or that the real one lacks, and can choose the wrong order."], "values": {"conductivity_W_per_m_K": 6.3, "conductivity_by_axis_W_per_m_K": {"a": 7.2, "b": 7.2, "c": 4.6}, "isotopically_pure_conductivity_W_per_m_K": 6.4, "conductivity_in_100_nm_grains_W_per_m_K": 5.0, "lattice_thermal_diffusivity_mm2_per_s": 1.9, "isochoric_heat_capacity_MJ_per_m3_K": 3.28, "heat_carriers": {"median_free_path_nm": 10, "median_speed_km_per_s": 3.0, "median_lifetime_ps": 3.3, "percent_of_heat_capacity_that_carries_half_the_heat": 2.7}, "frequency_below_which_heat_is_carried_cm-1": {"50%": 113, "90%": 223}, "percent_of_heat_by_frequency_cm-1": {"0 to 50": 21, "50 to 100": 25, "100 to 150": 16, "150 to 200": 20, "200 to 250": 12, "250 to 300": 3, "over 300": 2}, "percent_of_heat_by_branch": {"1": 13, "2": 15, "3": 16, "4": 5, "5": 8, "6": 4, "7 to 24": 39}, "modes_that_carry_the_most_heat": [{"branch": 3, "at": "q = (1/17, 0, 1/5)", "equivalent_wavevectors": 12, "frequency_cm-1": 57, "speed_km_per_s": 5.8, "lifetime_ps": 13, "percent_of_heat": 4.2}, {"branch": 3, "at": "q = (1/17, 0, 0)", "equivalent_wavevectors": 6, "frequency_cm-1": 47, "speed_km_per_s": 5.8, "lifetime_ps": 20, "percent_of_heat": 3.9}, {"branch": 2, "at": "q = (1/17, 0, 1/5)", "equivalent_wavevectors": 12, "frequency_cm-1": 36, "speed_km_per_s": 3.7, "lifetime_ps": 26, "percent_of_heat": 3.3}, {"branch": 3, "at": "q = (0, 0, 1/5)", "equivalent_wavevectors": 2, "frequency_cm-1": 35, "speed_km_per_s": 6.4, "lifetime_ps": 40, "percent_of_heat": 2.2}, {"branch": 1, "at": "q = (1/17, 0, 1/5)", "equivalent_wavevectors": 12, "frequency_cm-1": 33, "speed_km_per_s": 3.5, "lifetime_ps": 19, "percent_of_heat": 2.1}, {"branch": 1, "at": "q = (1/17, 0, 0)", "equivalent_wavevectors": 6, "frequency_cm-1": 27, "speed_km_per_s": 3.4, "lifetime_ps": 30, "percent_of_heat": 2.0}, {"branch": 2, "at": "q = (1/17, 0, 0)", "equivalent_wavevectors": 6, "frequency_cm-1": 28, "speed_km_per_s": 3.7, "lifetime_ps": 24, "percent_of_heat": 2.0}, {"branch": 2, "at": "q = (1/17, 0, 2/5)", "equivalent_wavevectors": 12, "frequency_cm-1": 51, "speed_km_per_s": 3.6, "lifetime_ps": 19, "percent_of_heat": 1.8}], "heat_capacity_weighted_anharmonic_linewidth_percent_of_frequency": 1.8, "cubic_forces_at_classical_thermal_displacements_percent_of_harmonic": 20, "four_phonon_percent_of_heat_carrying_phonons_scattering": 12, "tunnelling_percent_of_conductivity": 2}, "structure": {"cell": {"a": 2.963, "c": 12.474}, "sites": [["Cr", "4f", "1/3", "2/3", 0.5834], ["Ga", "2c", "1/3", "2/3", 0.25], ["C", "2a", 0, 0, 0]], "relaxed_in": "r²SCAN", "starting_structure": "a calculated one from the Materials Project"}, "ground_state": {"method": "r²SCAN", "program": "dft", "energy_above_hull_meV_per_atom": 0, "magnetic_order": "antiferromagnetic"}, "notes_on_the_results": {"notes": ["The conductivity would be 18% higher without four-phonon scattering, and 6% lower in the relaxation-time approximation.", "Our own correction for the longest sound waves, which phono3py's mesh samples poorly, gives 9% of the conductivity.", "A separate calculation of its harmonic spectrum, by frozen waves, found no imaginary mode at its own wavevectors."]}, "run_times": {"this_property": ["Drawing of randomly displaced supercells: 1 s on 4 vCPUs (AMD EPYC).", "r²SCAN single point, 82 runs (spin-polarised): from 32 s (24 atoms, 50 k-points) to 6.7 min (40 atoms, 105 k-points) on 16 vCPUs, summing to 2.5 h.", "phono3py and FourPhonon, phonon Boltzmann transport with three-phonon scattering and randomly sampled four-phonon processes, after a fit of force constants to given forces (8 atoms, 1,445 three-phonon q-points): 4.7 min on 16 vCPUs (AMD EPYC).", "Together these used 41 vCPU-hours."]}}